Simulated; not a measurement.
{"formula": "SrMg11Au", "space_group": "C2/m", "property": "plasma frequency and Fermi velocity", "method": {"name": "r²SCAN", "program": "The DFT code and BoltzTraP2 26.3.1", "known_error": "In our tests on 28 metals, its plasma frequencies missed the measured ones by 13% in the median and were mostly too high, most of all in the magnets Fe and FeSn, at 1.7 and 2.6 times the measured."}, "notes": ["BoltzTraP2 interpolated the bands from 4365 irreducible k-points. The sums over the Fermi surface are at 300 K, without spin–orbit coupling. The plasma frequency is Drude's, unscreened. All electrons are taken to have one mean free path λ, which isn't calculated. Correlations that make electrons heavier are left out."], "values": {"plasma_frequency_eV": 4.73, "rms_fermi_velocity_1e5_m_per_s": 6.56, "resistivity_times_mean_free_path_1e-16_ohm_m2": 15.6, "lowest_plasma_frequency_eV": 4.57, "highest_plasma_frequency_eV": 5.02, "resistivity_times_mean_free_path_along_best_axis_1e-16_ohm_m2": 14.9, "resistivity_times_mean_free_path_along_worst_axis_1e-16_ohm_m2": 16.3}, "structure": {"cell": {"a": 5.771, "b": 14.554, "c": 7.779, "beta": 110.43}, "sites": [["Sr", "2a", 0, 0, 0], ["Mg", "2c", 0, 0, 0.5], ["Mg", "4e", 0.25, 0.25, 0], ["Mg", "8j", 0.1004, 0.3937, 0.2261], ["Mg", "8j", 0.1827, 0.1728, 0.3602], ["Au", "2d", 0, 0.5, 0.5]], "relaxed_in": "r²SCAN", "starting_structure": "a calculated one from the Alexandria database"}, "ground_state": {"method": "r²SCAN", "program": "dft", "energy_above_hull_meV_per_atom": 24, "magnetic_order": "none"}, "notes_on_the_results": {"notes": ["The plasma frequency is 5.02 eV at 16° from a, 4.60 along b and 4.57 at 16° from the normal to the ab plane, with a root mean square of 4.73. On their own k-mesh, these sums have 0.47 states per eV and atom at the Fermi level.", "The resistivity times λ is 14.9 × 10⁻¹⁶ Ω m² at 19° from a, 15.8 along b and 16.3 at 19° from the normal to the ab plane, with a harmonic mean of 15.6."]}, "run_times": {"this_property": ["r²SCAN single point with band energies, 11 runs (13 atoms, 192 k-points): from 16 s (bands at 77 k-points) to 58 s (bands at 1,455 k-points) on 16 vCPUs (AMD EPYC), summing to 6.0 min.", "BoltzTraP2, band interpolation and Boltzmann transport, 4 runs (13 atoms): from 3 s (7 bands, 77 irreducible k-points) to 14 s (8 bands, 1,525 irreducible k-points) on 4 vCPUs (Intel Xeon), summing to 30 s.", "BoltzTraP2, band interpolation and Boltzmann transport (13 atoms, 8 bands, 4,365 irreducible k-points): 59 s on 32 vCPUs (Intel Xeon).", "Together these used 2.2 vCPU-hours."]}}